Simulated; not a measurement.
{"formula": "CrSi2", "space_group": "I4/mmm", "property": "plasma frequency and Fermi velocity", "method": {"name": "r²SCAN", "program": "The DFT code and BoltzTraP2 26.3.1", "known_error": "In our tests on 28 metals, its plasma frequencies missed the measured ones by 13% in the median and were mostly too high, most of all in the magnets Fe and FeSn, at 1.7 and 2.6 times the measured."}, "notes": ["BoltzTraP2 interpolated the bands from 1224 irreducible k-points. The sums over the Fermi surface are at 300 K, without spin–orbit coupling. The plasma frequency is Drude's, unscreened. All electrons are taken to have one mean free path λ, which isn't calculated. Correlations that make electrons heavier are left out."], "caution": "Some of these results are doubtful; see the notes after them.", "structure": {"cell": {"a": 3.053, "c": 7.472}, "sites": [["Cr", "2a", 0, 0, 0], ["Si", "4e", 0, 0, 0.3373]], "relaxed_in": "r²SCAN", "starting_structure": "a calculated one from the Open Quantum Materials Database"}, "values": {"plasma_frequency_eV": 1.1, "rms_fermi_velocity_1e5_m_per_s": 3.06, "resistivity_times_mean_free_path_1e-16_ohm_m2": 137, "lowest_plasma_frequency_eV": 0.96, "highest_plasma_frequency_eV": 1.35, "resistivity_times_mean_free_path_along_best_axis_1e-16_ohm_m2": 134, "resistivity_times_mean_free_path_along_worst_axis_1e-16_ohm_m2": 138}, "ground_state": {"method": "r²SCAN", "program": "dft", "energy_above_hull_meV_per_atom": 0, "magnetic_order": "none"}, "notes_on_the_results": {"notes": ["The plasma frequency is 0.96 eV in the ab plane and 1.35 along c, with a root mean square of 1.10.", "The resistivity times λ is 138 × 10⁻¹⁶ Ω m² in the ab plane and 134 along c, with a harmonic mean of 137.", "In this method it has few carriers, whose number rests on a slight overlap of the bands, so these figures are only rough."]}, "run_times": {"this_property": ["r²SCAN single point with band energies, 5 runs (3 atoms, 1,600 k-points): from 6 s (bands at 180 k-points) to 10 s (bands at 1,224 k-points) on 4 vCPUs (AMD EPYC), summing to 37 s.", "BoltzTraP2, band interpolation and Boltzmann transport, 3 runs (3 atoms): from 5 s (4 bands, 180 irreducible k-points) to 10 s (5 bands, 1,224 irreducible k-points) on 4 vCPUs (Intel Xeon), summing to 20 s.", "Together these used 3.8 vCPU-minutes."]}}